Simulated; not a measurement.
{"formula": "KMn3FeO8", "space_group": "Cm", "property": "relaxed structure and formation energy", "method": {"name": "r²SCAN+U (U = 1.7 eV on Mn and 2.5 eV on Fe)", "program": "dft", "known_error": "On oxides and halides with a U in our tests, it missed measured formation enthalpies by 0.03 eV per atom and volumes by 1% on average. Its competing phases and elements may have used any of our builds. Put on one zero, their energies agreed within 0.13 meV per atom in nine of ten, but about one magnetic run in fifty ended in another state."}, "notes": ["A learned potential took the relaxation's first steps, and DFT finished it. No distortion of lower symmetry was looked for, except any that an order of spins or orbitals brings, so the crystal may be unstable against one.", "The hull is built from a list of measured and predicted phases of these elements, in the same method. Most of those were relaxed by a learned potential and then loosely by DFT, which in a few left the potential's cell as it was.", "The energies of the metals with a U, and of O₂, F₂ and Cl₂, each have a shift that is fitted to measured formation enthalpies.", "A label such as Mn1 counts that element's sites, in the structure's order.", "The formation energy is relative to bcc K, Mn's fitted energy, Fe's fitted energy and O₂'s fitted energy.", "Our list of phases has no other structure of this formula, so none was compared.", "Its gap is called direct or indirect in the zone of the magnetic cell, which is twice as large as the crystal's primitive cell and folds its bands.", "In our tests on oxides, the gap in r²SCAN with a U missed measured ones by 0.5 eV on average, and was about as often too wide as too narrow.", "r²SCAN+U can choose the wrong magnetic order, or give one to a crystal that really has none."], "values": {"formation_energy_eV_per_atom": -1.905, "energy_above_hull_meV_per_atom": 0, "band_gap_eV": 1.64, "gap_is_direct": false, "least_direct_gap_eV": 1.69, "density_g_per_cm3": 4.6, "volume_Å3_per_atom": 10.78, "magnetic_order": "antiferromagnetic", "kind_of_order_is_decided_in_this_method": true, "net_moment_μB_per_formula_unit": 0.0, "dimensions_of_bonding": 3, "is_polar": true, "nearest_neighbours_Å": {"Mn–O": 1.81, "Fe–O": 1.96, "K–O": 2.84}, "neighbours": {"K": "10 O at 2.84 to 3.20 Å and 2 K at 2.91 Å [2 more O at 3.44 to 3.52 Å]", "Mn1, Mn2 and Mn3": "6 O at 1.81 to 1.96 Å [MnO₆ octahedron, angles 81 to 102°]", "Fe": "6 O (3 at 1.96, 2 at 2.02 and 1 at 2.10 Å) [FeO₆ octahedron, angles 78 to 97°]", "O1": "1 Mn at 1.81 Å, 2 Fe at 1.96 Å and 1 K at 3.08 Å", "O2": "1 Mn at 1.87 Å, 2 Fe at 2.02 Å and 2 K at 2.84 Å", "O3": "3 Mn (2 at 1.88 and 1 at 1.93 Å)", "O4 and O5": "3 Mn at 1.91 to 1.96 Å and 2 K at 2.88 to 2.93 Å", "O6": "2 Mn at 1.88 Å and 1 Fe at 1.96 Å", "O7": "2 Mn at 1.91 Å (99° apart), 1 Fe at 2.10 Å and 2 K at 2.89 Å", "O8": "3 Mn (1 at 1.87 and 2 at 1.91 Å) and 1 K at 3.20 Å"}, "shortest_distances_of_other_pairs_Å": {"Mn–Mn": 2.91, "Fe–Fe": 2.91, "Mn–Fe": 2.98, "K–Mn": 3.54, "K–Fe": 3.62}, "lowest_mixture_of_other_formulas": [{"formula": "KMn6O12", "space_group": "C2/m", "share_of_atoms": 0.585, "formation_energy_eV_per_atom": -1.947, "structure_is_from": "the Materials Project"}, {"formula": "KMnFeO4", "space_group": "P-1", "share_of_atoms": 0.323, "formation_energy_eV_per_atom": -1.876, "structure_is_from": "our own calculations"}, {"formula": "Fe2O3", "space_group": "R-3c", "share_of_atoms": 0.077, "formation_energy_eV_per_atom": -1.703, "structure_is_from": "the Materials Project"}, {"formula": "O2", "share_of_atoms": 0.015}], "energy_above_that_mixture_meV_per_atom": -31}, "structure": {"cell": {"a": 13.709, "b": 2.905, "c": 9.698, "beta": 133.51}, "sites": [["K", "2a", 0, 0, 0], ["Mn", "2a", 0.1493, 0, 0.4765], ["Mn", "2a", 0.3378, 0, 0.1843], ["Mn", "2a", 0.8543, 0, 0.5216], ["Fe", "2a", 0.6638, 0, 0.8151], ["O", "2a", 0.035, 0, 0.7181], ["O", "2a", 0.3049, 0, 0.9626], ["O", "2a", 0.3503, 0, 0.3947], ["O", "2a", 0.3398, 0, 0.6397], ["O", "2a", 0.6579, 0, 0.3522], ["O", "2a", 0.6588, 0, 0.6078], ["O", "2a", 0.7141, 0, 0.0741], ["O", "2a", 0.9614, 0, 0.2897]], "relaxed_in": "r²SCAN+U (U = 1.7 eV on Mn and 2.5 eV on Fe)", "before_relaxation": {"source": "a guess, made by putting other elements into another crystal's structure, and relaxing or resizing it with learned potentials", "space_group": "Cm", "cell": {"a": 13.83, "b": 2.902, "c": 9.828, "beta": 134.67}, "sites": [["K", "2a", 0, 0, 0], ["Mn", "2a", 0.1511, 0, 0.4793], ["Mn", "2a", 0.3363, 0, 0.1843], ["Mn", "2a", 0.8493, 0, 0.5132], ["Fe", "2a", 0.6673, 0, 0.8153], ["O", "2a", 0.0343, 0, 0.7027], ["O", "2a", 0.3096, 0, 0.9694], ["O", "2a", 0.3359, 0, 0.3789], ["O", "2a", 0.3431, 0, 0.6376], ["O", "2a", 0.6523, 0, 0.3502], ["O", "2a", 0.6688, 0, 0.6181], ["O", "2a", 0.7101, 0, 0.065], ["O", "2a", 0.9604, 0, 0.2977]]}}, "notes_on_the_results": {"notes": ["Through their 6 O, Mn1 and Mn3 each share edges with 4 Mn, and corners with 2 Mn (Mn–O–Mn 129 to 130°) and 2 Fe. Through its 6 O, Mn2 shares edges with 2 Mn and 2 Fe, and corners with 4 Mn (Mn–O–Mn 129 to 130°). Through its 6 O, Fe shares edges with 2 Mn and 2 Fe, and corners with 4 Mn. That count leaves out K.", "Occupations of the d shells' natural orbitals, out of 1 for each spin, with U = 2.5 eV on Fe and 1.7 eV on Mn: Mn1, majority 0.99 × 3, 0.48 × 2 and minority 0.33, 0.32, 0.14, 0.13, 0.11; Mn2, majority 0.99 × 3, 0.50, 0.48 and minority 0.32 × 2, 0.14 × 2, 0.10; Mn3, majority 0.99 × 3, 0.48, 0.47 and minority 0.33, 0.32, 0.16, 0.15, 0.09; Fe, majority 1.00 × 3, 0.99, 0.98 and minority 0.29, 0.25, 0.11, 0.09, 0.08."]}, "run_times": {"relaxation_and_ground_state": ["The learned potential PET-OMat, first guess at the structure, which DFT may not use (13 atoms): 8 s on 4 vCPUs (AMD EPYC).", "r²SCAN+U single point, 13 runs (13 atoms): from 10 s (135 k-points, light settings) to 33 s (135 k-points, spin-polarised, light settings) on 4 vCPUs, summing to 4.0 min.", "r²SCAN+U single point, 32 runs (spin-polarised): from 7 s (26 atoms, 80 k-points, light settings) to 30 s (26 atoms, 72 k-points, light settings) on 16 vCPUs, summing to 8.4 min.", "r²SCAN+U relaxation, 5 runs (spin-polarised): from 8 s (13 atoms, 81 k-points, 6 steps) to 29 s (13 atoms, 135 k-points, 7 steps) on 16 vCPUs, summing to 76 s.", "r²SCAN+U search for the lowest filling of the orbitals (13 atoms, 24 k-points, spin-polarised, light settings): 56 s on 4 vCPUs (AMD EPYC).", "r²SCAN+U single point with band energies, 3 runs (26 atoms, 150 k-points, spin-polarised): from 42 s (bands at 74 k-points) to 52 s (bands at 15 k-points) on 16 vCPUs, summing to 2.4 min.", "Together these used 3.5 vCPU-hours."]}}